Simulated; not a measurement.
{"series": "Capture at the (+2/+1) level of C on an anion's site, in several hosts", "what_changes": "the host", "about": "These values are gathered from the members' own records, and the series may have further members that aren't given here. A pair of members is compared in the methods that have both. The methods disagree on it if two put it in opposite orders, each by more than any stated margin, and it's otherwise too close to tell if one is within that margin. Signs are counted likewise. A percentage is null where the mean size is within the margin. Agreement between methods doesn't show that they're right.", "quantities": [{"quantity": "the level above the valence band, in eV", "methods_and_checks": ["DFT, in supercells of 120 to 224 sites, with the screened hybrid HSE06, r²SCAN with 1/ε∞ of exact exchange (DD-r²SCAN), the middle-range hybrid HISS and plain r²SCAN. Each has its own band edges and its own curves, along the line between the two charges' minima. A small v is a vacancy. HSE06's levels passed their lab check, missing 55 measured ones, mostly in Si, Ge and GaN, by 0.13 eV on average (10% of the gap), while HISS's and r²SCAN's failed it. HSE06's differences within a host missed by 0.14 eV, nearly their own mean size, its only three in oxides were about 0.4 eV too shallow, and no gate oxide or silicon nitride was checked."], "members": [{"member": "C_O in hexagonal La₂O₃", "note": "+1 is never the stable charge.", "HSE06": 3.0, "DD-r²SCAN": 3.51, "HISS": 3.62, "r²SCAN": 2.28}, {"member": "C_O in monoclinic HfO₂", "note": "It lies on site 2 of O's 2 kinds (3 Hf at a mean 2.08 Å in the crystal). +2 is never the stable charge. Its own record has further notes.", "HSE06": 2.76, "DD-r²SCAN": 3.08, "HISS": 3.3, "r²SCAN": 1.92}, {"member": "C_O in rock-salt MgO", "note": "+2 is never the stable charge. Its own record has further notes.", "HSE06": 1.25, "DD-r²SCAN": 2.15, "HISS": 1.78, "r²SCAN": 0.14}, {"member": "C_O in α-quartz SiO₂", "note": "+1 is never the stable charge. Its own record has further notes.", "HSE06": 2.25, "DD-r²SCAN": 3.72, "HISS": 2.83, "r²SCAN": 1.34}, {"member": "C_O in α-Al₂O₃", "note": "+1 is never the stable charge. Its own record has further notes. In C_O(+2), C has left its site.", "HSE06": 2.86, "DD-r²SCAN": 3.73, "HISS": 3.43, "r²SCAN": 1.86}], "agreement": {"margin": 0.03, "all methods": {"on_each_member's_sign": {"agree": 5, "disagree": 0}, "on_each_pair's_order": {"agree": 5, "disagree": 4, "too_close_to_tell": 1}}, "DD-r²SCAN against HSE06": {"on_each_member's_sign": {"agree": 5, "disagree": 0}, "on_each_pair's_order": {"agree": 6, "disagree": 3, "too_close_to_tell": 1}, "mean_difference": 0.814, "mean_absolute_difference_as_percent_of_the_mean_size": 33.6, "mean_absolute_difference_in_changes_between_members_as_percent_of_their_mean_size": 65.5}, "HISS against HSE06": {"on_each_member's_sign": {"agree": 5, "disagree": 0}, "on_each_pair's_order": {"agree": 10, "disagree": 0}, "mean_difference": 0.568, "mean_absolute_difference_as_percent_of_the_mean_size": 23.4, "mean_absolute_difference_in_changes_between_members_as_percent_of_their_mean_size": 5.4}, "r²SCAN against HSE06": {"on_each_member's_sign": {"agree": 5, "disagree": 0}, "on_each_pair's_order": {"agree": 9, "disagree": 1}, "mean_difference": -0.916, "mean_absolute_difference_as_percent_of_the_mean_size": 37.8, "mean_absolute_difference_in_changes_between_members_as_percent_of_their_mean_size": 22.9}}}, {"quantity": "the mean of the two charges' relaxation energies, in eV", "methods_and_checks": ["DFT, in supercells of 120 to 224 sites, with the screened hybrid HSE06, r²SCAN with 1/ε∞ of exact exchange (DD-r²SCAN), the middle-range hybrid HISS and plain r²SCAN. Each has its own band edges and its own curves, along the line between the two charges' minima. A small v is a vacancy. These missed their lab check: 20 in HSE06, mostly in GaN, were too large by 0.17 eV on average (53% of their mean), as an offset and not a factor, though changes within a host were good to 28%."], "members": [{"member": "C_O in hexagonal La₂O₃", "note": "+1 is never the stable charge.", "HSE06": 1.04, "DD-r²SCAN": 1.06, "HISS": 1.09, "r²SCAN": 0.96}, {"member": "C_O in monoclinic HfO₂", "note": "It lies on site 2 of O's 2 kinds (3 Hf at a mean 2.08 Å in the crystal). +2 is never the stable charge. Its own record has further notes.", "HSE06": 1.24, "DD-r²SCAN": 1.28, "HISS": 1.32}, {"member": "C_O in rock-salt MgO", "note": "+2 is never the stable charge. Its own record has further notes. HSE06's, DD-r²SCAN's, HISS's and r²SCAN's rest on an extended curve.", "HSE06": 4.25, "DD-r²SCAN": 4.0, "HISS": 4.21}, {"member": "C_O in α-quartz SiO₂", "note": "+1 is never the stable charge. Its own record has further notes.", "HSE06": 1.54, "DD-r²SCAN": 1.66, "HISS": 1.63, "r²SCAN": 1.47}, {"member": "C_O in α-Al₂O₃", "note": "+1 is never the stable charge. Its own record has further notes. In C_O(+2), C has left its site.", "HSE06": 3.35, "DD-r²SCAN": 3.58, "HISS": 3.64, "r²SCAN": 3.13}]}, {"quantity": "the classical barrier to capturing an electron, in eV, where the level is in the gap and the curves give one under 2.5", "methods_and_checks": ["DFT, in supercells of 120 to 224 sites, with the screened hybrid HSE06, r²SCAN with 1/ε∞ of exact exchange (DD-r²SCAN), the middle-range hybrid HISS and plain r²SCAN. Each has its own band edges and its own curves, along the line between the two charges' minima. A small v is a vacancy. These missed their lab check: half of 16 in HSE06 were 0.12 to 2.3 eV where the measured activation energy is under 0.09, so a high one doesn't show that the real capture is slow."], "members": [{"member": "C_O in hexagonal La₂O₃", "note": "+1 is never the stable charge. HSE06's and r²SCAN's rest on an extended curve."}, {"member": "C_O in monoclinic HfO₂", "note": "It lies on site 2 of O's 2 kinds (3 Hf at a mean 2.08 Å in the crystal). +2 is never the stable charge. Its own record has further notes. DD-r²SCAN's rests on an extended curve."}, {"member": "C_O in rock-salt MgO", "note": "+2 is never the stable charge. Its own record has further notes. HSE06's, HISS's and r²SCAN's rest on an extended curve.", "HSE06": 0.07, "HISS": 0.04, "r²SCAN": 0.02}, {"member": "C_O in α-quartz SiO₂", "note": "+1 is never the stable charge. Its own record has further notes. HSE06's is over 2.5."}, {"member": "C_O in α-Al₂O₃", "note": "+1 is never the stable charge. Its own record has further notes. In C_O(+2), C has left its site. HSE06's is 0.0 to 0.2, by where the extension begins. r²SCAN's rests on an extended curve."}]}, {"quantity": "the classical barrier to capturing a hole, in eV, where the level is in the gap and the curves give one under 2.5", "methods_and_checks": ["DFT, in supercells of 120 to 224 sites, with the screened hybrid HSE06, r²SCAN with 1/ε∞ of exact exchange (DD-r²SCAN), the middle-range hybrid HISS and plain r²SCAN. Each has its own band edges and its own curves, along the line between the two charges' minima. A small v is a vacancy. These missed their lab check: half of 16 in HSE06 were 0.12 to 2.3 eV where the measured activation energy is under 0.09, so a high one doesn't show that the real capture is slow."], "members": [{"member": "C_O in hexagonal La₂O₃", "note": "+1 is never the stable charge."}, {"member": "C_O in monoclinic HfO₂", "note": "It lies on site 2 of O's 2 kinds (3 Hf at a mean 2.08 Å in the crystal). +2 is never the stable charge. Its own record has further notes."}, {"member": "C_O in rock-salt MgO", "note": "+2 is never the stable charge. Its own record has further notes. HSE06's, DD-r²SCAN's, HISS's and r²SCAN's rest on an extended curve."}, {"member": "C_O in α-quartz SiO₂", "note": "+1 is never the stable charge. Its own record has further notes.", "HSE06": 0.09, "r²SCAN": 0.0}, {"member": "C_O in α-Al₂O₃", "note": "+1 is never the stable charge. Its own record has further notes. In C_O(+2), C has left its site.", "r²SCAN": 0.0}]}]}